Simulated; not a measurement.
{"molecule": "RuF6", "what": "The cross section and rate for the ionisation of ruthenium hexafluoride by electrons, with its polarisability, in the gas", "formula": "F6Ru", "about": "Each species is calculated as one molecule in vacuum, in its lowest form found. Molecules are chosen to fill series, and some have never been made.", "series": ["The ions of MF6, in the gas", "The ions of RuFₙ, in the gas"], "method": {"structure": "The lowest form found of the neutral, a triplet, from starts that the learned potential OrbMol-v2 proposed. It was relaxed in ωB97X-D3(BJ), in PySCF.", "cross_section": "The binary-encounter-Bethe (BEB) model of Kim and Rudd (Phys. Rev. A 50, 3954), a formula with no fitted constant, on the binding and kinetic energies of Hartree–Fock orbitals from PySCF 2.15.1. Those are in def2-TZVP. The level with the largest share (86%) of the orbital that ωB97X-D3(BJ)'s ion lacks is moved to ωB97M-V's vertical ionisation energy, as is any that lies above that, and the others keep Hartree–Fock's energies, which are often too deep. The rates depend strongly on those levels, so they're rougher than the peak. It's the total over all the ions that a collision gives, but leaves out excitation followed by autoionisation. Orbitals of like energies are listed together. Atoms beyond Ne have that basis uncontracted, and SBKJC core potentials, after Huo and Kim (Chem. Phys. Lett. 319, 576). Ionisation from those cores is left out.", "on_G₀W₀'s_levels": "The same sum, on ωB97X-D3(BJ)'s orbitals in that basis, with their binding energies from PySCF's G₀W₀ (density-fitted, by analytic continuation), and with no level moved. Each estimates a band of the photoelectron spectrum, without spin–orbit coupling, though beyond about 20 eV a real band often breaks up into satellites. Levels that DFT puts deeper than 40 eV only keep DFT's energies, and are marked so. A level's make-up is Löwdin's, in the free atoms' orbitals. Each spin has levels of its own, which only roughly stand for the ion's multiplets.", "dipole_and_polarisability": "ωB97M-V without its VV10 term, in PySCF, with all electrons in x2c-TZVPPall and diffuse functions. The polarisability is the electronic part alone, from the dipole in small static fields."}, "checks_against_measurements": ["On 1 measured peak cross section of a transition metal's compound, BEB on Hartree–Fock's levels is off by 0.30 Å² (2.0%), but that is too few to judge. BEB on G₀W₀'s levels is off by 9.7%.", "The rates, and the cross sections away from the peak, aren't checked.", "On 23 measured first photoelectron bands of transition metals' compounds (mostly closed shells), G₀W₀ is off by a mean of 0.25 eV (2.6%) and at most 0.7 eV, which passes the limit of 5% that was set beforehand. Their deeper levels aren't checked.", "On 16 measured polarisabilities (of hydrides, halides, three metallocenes and OsO4), ωB97M-V is off by a mean of 0.31 Å³ (3.6%), which passes the limit of 6% that was set beforehand, as do its trends. It had no case like this one, so this counts as unchecked."], "doubts": ["Some of these results are doubtful; see the notes after them."], "vertical_ionisation_energy_eV": {"ωB97M-V": 13.7, "PBE0-D3(BJ)": 13.35, "B2GP-PLYP-D3(BJ)": 14.31}, "Hartree–Fock_orbitals_[binding_eV,kinetic_eV,electrons]": [[18.1, 88.1, 7], [18.4, 95.4, 2, "moved to the ionisation energy"], [18.7, 89.2, 3], [19.3, 89.6, 7], [20.3, 83.6, 6], [21.0, 81.2, 3], [21.8, 71.0, 2], [22.7, 70.7, 1], [23.2, 68.0, 1], [23.5, 79.7, 2], [24.1, 80.7, 1], [24.7, 80.3, 1], [26.0, 74.0, 2], [43.8, 107.0, 3], [44.8, 107.9, 6], [45.5, 104.6, 3], [68.5, 61.5, 1], [70.0, 61.6, 2], [74.3, 61.8, 3], [97.9, 38.4, 1], [101.9, 38.4, 1], [717.8, 1013.5, 12]], "BEB_cross_section_Å²": {"15 eV": 0.0389, "20 eV": 0.373, "30 eV": 2.79, "50 eV": 6.02, "70 eV": 7.59, "100 eV": 8.54, "200 eV": 8.32, "500 eV": 5.75, "1000 eV": 3.73}, "its_peak": {"eV": 131, "Å²": 8.74}, "BEB_rate_coefficient_for_Maxwellian_electrons_m³_per_s": {"kT = 2 eV": {"value": 8.7e-18, "with_the_methods'_highest_and_lowest_ionisation_energies": [7e-18, 1.4e-17]}, "kT = 3 eV": {"value": 1.7e-16, "with_the_methods'_highest_and_lowest_ionisation_energies": [1.6e-16, 2.2e-16]}, "kT = 5 eV": {"value": 2.6e-15, "with_the_methods'_highest_and_lowest_ionisation_energies": [2.5e-15, 2.9e-15]}, "kT = 10 eV": {"value": 2.7e-14, "with_the_methods'_highest_and_lowest_ionisation_energies": [2.6e-14, 2.8e-14]}}, "on_G₀W₀'s_levels": {"G₀W₀_levels_[binding_eV,kinetic_eV,electrons,make-up]": [[13.8, 97.7, 2, "62% F 2p, 36% Ru 4d"], [14.8, 93.2, 2, "99% F 2p"], [15.2, 90.3, 4, "100% F 2p"], [15.6, 93.3, 4, "99% F 2p"], [16.0, 89.6, 7, "99% F 2p"], [16.7, 85.8, 2, "99% F 2p"], [17.1, 84.9, 5, "97% F 2p"], [17.7, 82.8, 2, "93% F 2p"], [18.5, 68.2, 2, "62% F 2p, 38% Ru 4d"], [19.3, 68.2, 2, "56% F 2p, 43% Ru 4d"], [19.8, 81.9, 2, "60% F 2p, 32% Ru 4d"], [19.9, 68.9, 2, "60% Ru 4d, 39% F 2p"], [20.4, 82.5, 2, "58% F 2p, 32% Ru 4d"], [36.5, 107.3, 2, "92% F 2s"], [37.3, 110.2, 6, "96% F 2s"], [38.0, 105.2, 4, "86% F 2s"], [61.1, 61.0, 3, "97% Ru 4p", "DFT's"], [62.8, 61.2, 3, "97% Ru 4p", "DFT's"], [85.5, 38.1, 2, "98% Ru 4s", "DFT's"], [675.7, 1012.9, 12, "100% F 1s", "DFT's"]], "BEB_cross_section_Å²": {"15 eV": 0.0416, "20 eV": 1.39, "30 eV": 4.88, "50 eV": 8.73, "70 eV": 10.4, "100 eV": 11.3, "200 eV": 10.6, "500 eV": 7.14, "1000 eV": 4.58}, "its_peak": {"eV": 118, "Å²": 11.4}, "BEB_rate_coefficient_for_Maxwellian_electrons_m³_per_s": {"kT = 2 eV": 2.5e-17, "kT = 3 eV": 4.6e-16, "kT = 5 eV": 5.5e-15, "kT = 10 eV": 4.6e-14}, "agreement": "Its first level, at 13.77 eV, is within 1% of ωB97M-V's vertical ionisation energy. Its peak is 31% above that on Hartree–Fock's levels, and its rate at kT = 3 eV is 162% above theirs."}, "in_ωB97M-V": {"dipole_moment_D": 0.0, "mean_polarisability_Å³": 8.02}, "atoms_in_ωB97X-D3(BJ)_Å": "Ru 0.000 0.000 0.000; F -1.225 -1.255 -0.381; F 1.212 -0.850 -1.070; F 1.223 1.256 0.382; F -1.212 0.849 1.070; F 0.559 -0.971 1.402; F -0.560 0.973 -1.400", "notes_on_the_results": {"doubts": ["The double hybrid lies 0.61 eV outside the other functionals' range for the vertical ionisation energy. Either side may be wrong, as where one determinant describes a species badly.", "In the reference determinant of B2GP-PLYP-D3(BJ), RuF6⁺ at the neutral's structure is a mixture of spins (⟨S²⟩ is 1.66, against 0.75 for a pure doublet), which makes B2GP-PLYP-D3(BJ) less sure.", "In B2GP-PLYP-D3(BJ), RuF6⁺ at the neutral's structure slid away from the electronic state that it started in."]}, "run_times": ["ωB97X-D3(BJ) relaxations of a neutral species, with its vibrations, and its single points in four functionals and with spin–orbit coupling, and its ions at that structure, its Hartree–Fock orbitals and its dipole in small fields, in PySCF (7 atoms): 2,045 s on 8 vCPUs (AMD EPYC).", "ωB97X-D3(BJ) single points of a neutral and its cation, with the neutral's Hartree–Fock orbitals and G0W0 levels, in PySCF (7 atoms): 141 s on 4 vCPUs (Intel Xeon)."]}